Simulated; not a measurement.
{"conductor": "Mo (bcc)", "grain_boundary": "asymmetric 33.6° boundary (-2 -13 5)/(-3 -3 2) (Σ33)", "guest": "C", "series": ["C at the asymmetric 33.6° boundary (-2 -13 5)/(-3 -3 2) (Σ33) of Mo (bcc)", "5.73 guests per nm² at the asymmetric 33.6° boundary (-2 -13 5)/(-3 -3 2) (Σ33) of Mo (bcc)"], "method_of_the_energies": "Plane-wave PAW DFT in our DFT code, at 0 K, without vibrations or spin–orbit coupling. The periodic cell has 296 atoms, and two boundaries about 16 Å apart, which an inversion makes alike. r²SCAN relaxed its atoms (to 0.015 eV/Å, on a coarser mesh, and without the program's test for saddles) and its third vector. The energies are single points on a mesh of 16 k-points in the whole zone, in a single layer along the normal, with a Gaussian smearing of 0.15 eV extrapolated to none, and with the search for lower electronic states on. Those in PBEsol and RPBE are on r²SCAN's structures, scaled evenly to each method's own bulk volume. The plane waves fade out smoothly around 540 eV in r²SCAN, 510 eV in PBEsol and 510 eV in RPBE. The segregation energy is the mean cost of moving a guest to the boundary from the perfect crystal, so a negative one favours the boundary. In the perfect crystal the guest has the lowest of 2 forms that r²SCAN relaxed, in holes that a learned potential proposed or in an atom's place. That cell is fixed, and has 144 sites and 64 k-points. Any of the host's atoms that are gained or lost count at the bulk's energy. The clean boundary has the same cutoffs and k-points.", "method_of_the_resistance": "Landauer transmission at zero bias between two semi-infinite perfect crystals, from plane-wave PAW DFT in our DFT code, in r²SCAN, PBEsol and LAK (the meta-GGA of Lebeda, Aschebrock and Kümmel), all on one structure. The junction's potential comes from a slab of 414 atoms, with about 15 Å or more of each crystal, k-points that span 38 Å or more, a Gaussian smearing of 0.1 eV and no search for lower electronic states. Each crystal's potential comes from a bulk run of its own. The plane waves fade out smoothly around 540 eV in r²SCAN, 510 eV in PBEsol and 570 eV in LAK. The conductance per area, G, is averaged over the electrons' energies at 300 K, with the atoms at rest, and is summed over 42 inequivalent k-points in r²SCAN, on a fixed mesh of 10×8. With G₁ and G₂ the perfect crystals' ballistic conductances, the specific resistance is 1/G − (1/G₁ + 1/G₂)/2, a formula that takes the arriving electrons' directions to be randomised. 1 fΩ m² is 10⁻¹⁵ Ω m². The junction is one boundary of the periodic cell, cut midway to the next on each side, and not relaxed again. The program's second, refined self-consistent run was left out.", "structure_found_by": "The clean boundary is the lowest that r²SCAN relaxed after a search on learned potentials. Each of its repeats was given 8 guests. 2 independent searches, and one more from their best, made 4,504 trials on the learned NEP89 and PET-MAD-XS, many with annealing, that varied the guests' places and the host's atoms. The learned PET-MAD ranked the best, and another learned potential annealed the lowest again. r²SCAN relaxed 11 candidates, and this is the lowest that ended soundly, as the relaxation's mesh ranked them. No larger repeat was tried, and the search kept the boundary to a layer about 10 Å thick. The host could rebuild, so the added resistance includes any change of the host's own form, and the segregation energy any gain that the clean boundary's search had missed.", "tests": "For three lone O and C atoms at such boundaries in Ru and Cu, finer meshes at the boundary changed the segregation energy by at most 0.025 eV (2.5%). A finer sum over k-points, with 15 Å of each crystal in place of 11, changed the added resistance by at most 3% of itself. Thicker grains weren't tested with a guest. Without one, grains about 1.7 times as thick changed the resistance by 7% in MoSi2, by 4% in Cu and by under 2% in seven other conductors. On 15 ordered grain boundaries in 11 conductors, 25 Å of each crystal in the slab changed the resistance by at most 0.5%. As a second code, SIESTA with TBtrans repeated 21 of our smaller general boundaries and faults in PBEsol, on the same structures and by the same formula. Of those, 9 had guests, and all were drawn at random. Our DFT code's whole resistance differed from SIESTA's by a median 0.9%, and by at most 19%.", "lab_check": "We found no usable measurement of what a known amount of an impurity adds to a boundary's resistance. On elemental metals' clean boundaries this method missed its lab check, as in earlier studies, since real polycrystals resisted up to several times as much. These energies haven't been compared with measurements.", "geometry": {"chosen": "At random, from the boundaries with unlike planes on the two sides that fit a small periodic cell, are turned by over 15° and lie over 10° from a symmetric one, leaving out those near Σ3 to Σ11. It stands for a general boundary, but isn't a draw from a real film's.", "lower grain": {"plane": "(-2 -13 5)", "along_x": "[-1 -1 -3]"}, "upper grain": {"plane": "(-3 -3 2)", "along_x": "[-1 -1 -3]"}, "disorientation_deg": 33.6, "that_smallest_equivalent_rotation's_axis_from_the_boundary's_normal_deg": 90, "sigma": 33, "largest_strain_of_either_grain_in_the_plane_percent": 0.0, "r²SCAN_lattice_constants_A": [3.151, 3.151, 3.151]}, "doubts": ["Some of these results are doubtful; see the notes after them."], "guests_per_nm2": 5.73, "segregation_energy_eV": {"r²SCAN": -2.24, "PBEsol": -2.24, "RPBE": -2.04}, "resistance": {"r²SCAN": {"specific_resistance_fOhm_m2": 1.06, "conductance_per_fOhm_m2": 0.5317, "perfect_crystal's_ballistic_conductance_per_fOhm_m2": {"lower grain": 1.22, "upper grain": 1.21}, "percent_of_channels_reflected": {"lower grain": 56.5, "upper grain": 55.9}, "percent_that_must_reflect_for_want_of_a_channel_at_the_same_wavevector_of_this_cell": {"lower grain": 6.0, "upper grain": 4.0}, "change_in_the_resistance_on_every_other_k_point_percent": 0.6}, "PBEsol": {"specific_resistance_fOhm_m2": 1.0, "conductance_per_fOhm_m2": 0.5558, "perfect_crystal's_ballistic_conductance_per_fOhm_m2": {"lower grain": 1.27, "upper grain": 1.24}, "percent_of_channels_reflected": {"lower grain": 56.1, "upper grain": 55.3}, "percent_that_must_reflect_for_want_of_a_channel_at_the_same_wavevector_of_this_cell": {"lower grain": 5.0, "upper grain": 4.0}, "change_in_the_resistance_on_every_other_k_point_percent": 1.3}, "LAK": {"specific_resistance_fOhm_m2": 1.13, "conductance_per_fOhm_m2": 0.5045, "perfect_crystal's_ballistic_conductance_per_fOhm_m2": {"lower grain": 1.18, "upper grain": 1.17}, "percent_of_channels_reflected": {"lower grain": 57.2, "upper grain": 56.8}, "percent_that_must_reflect_for_want_of_a_channel_at_the_same_wavevector_of_this_cell": {"lower grain": 6.0, "upper grain": 5.0}, "change_in_the_resistance_on_every_other_k_point_percent": 0.4}}, "its_range_across_methods_as_percent_of_their_mean": 12.0, "resistivity_that_one_such_boundary_across_a_line_every_10_nm_would_add_uOhm_cm": {"r²SCAN": 10.6, "PBEsol": 10.0, "LAK": 11.3}, "the_clean_boundary": {"r²SCAN_energy_J_m2": 2.08, "specific_resistance_fOhm_m2": {"r²SCAN": 0.838, "PBEsol": 0.813, "LAK": 0.886}}, "added_resistance": {"fOhm_m2": {"r²SCAN": 0.219, "PBEsol": 0.189, "LAK": 0.243}, "as_percent_of_the_clean": {"r²SCAN": 26.1, "PBEsol": 23.3, "LAK": 27.4}, "agreement": "Every method has the resistance rise.", "fOhm_m2_on_every_other_k_point": {"r²SCAN": 0.214, "PBEsol": 0.192, "LAK": 0.238}}, "the_boundary": {"about": "In r²SCAN, against the perfect crystal with as many atoms. An atom is disturbed if its dozen or so nearest neighbours lie, as a root mean square, over 0.27 Å from their places on either side. Those counts, the distances and the holes are of the host's atoms alone. A guest's neighbours reach to 1.25 times its shortest bond to another element, allowing for the atoms' sizes.", "guests": [{"height_over_the_boundary's_plane_A": -0.5, "neighbours_A": [["Mo", 2.17], ["Mo", 2.17], ["Mo", 2.18], ["Mo", 2.2], ["Mo", 2.31], ["Mo", 2.31], ["Mo", 2.53]], "Voronoi_volume_A3": 10.6, "Bader_charge_e": -1.46}, {"height_over_the_boundary's_plane_A": -0.5, "neighbours_A": [["Mo", 2.14], ["Mo", 2.15], ["Mo", 2.18], ["Mo", 2.19], ["Mo", 2.31], ["Mo", 2.31], ["Mo", 2.58]], "Voronoi_volume_A3": 10.5, "Bader_charge_e": -1.45}, {"height_over_the_boundary's_plane_A": -0.8, "neighbours_A": [["Mo", 2.1], ["Mo", 2.12], ["Mo", 2.12], ["Mo", 2.12], ["Mo", 2.14], ["Mo", 2.17]], "Voronoi_volume_A3": 9.9, "Bader_charge_e": -1.57}, {"height_over_the_boundary's_plane_A": -0.6, "neighbours_A": [["Mo", 2.07], ["Mo", 2.09], ["Mo", 2.13], ["Mo", 2.13], ["Mo", 2.2], ["Mo", 2.21]], "Voronoi_volume_A3": 10.0, "Bader_charge_e": -1.54}, {"height_over_the_boundary's_plane_A": -0.3, "neighbours_A": [["Mo", 2.02], ["Mo", 2.05], ["Mo", 2.19], ["Mo", 2.22], ["Mo", 2.31], ["Mo", 2.32], ["Mo", 2.34]], "Voronoi_volume_A3": 9.7, "Bader_charge_e": -1.53}, {"height_over_the_boundary's_plane_A": -1.9, "neighbours_A": [["Mo", 2.1], ["Mo", 2.12], ["Mo", 2.13], ["Mo", 2.13], ["Mo", 2.14], ["Mo", 2.16]], "Voronoi_volume_A3": 9.8, "Bader_charge_e": -1.55}, {"height_over_the_boundary's_plane_A": -1.9, "neighbours_A": [["Mo", 2.1], ["Mo", 2.12], ["Mo", 2.13], ["Mo", 2.13], ["Mo", 2.14], ["Mo", 2.15]], "Voronoi_volume_A3": 9.8, "Bader_charge_e": -1.55}, {"height_over_the_boundary's_plane_A": -0.3, "neighbours_A": [["Mo", 2.05], ["Mo", 2.11], ["Mo", 2.17], ["Mo", 2.2], ["Mo", 2.32], ["Mo", 2.34], ["Mo", 2.37]], "Voronoi_volume_A3": 10.1, "Bader_charge_e": -1.52}], "the_guest_in_the_bulk": {"sort": "an added atom", "neighbours_A": [["Mo", 1.95], ["Mo", 1.95], ["Mo", 2.18], ["Mo", 2.18], ["Mo", 2.18], ["Mo", 2.18]], "Voronoi_volume_A3": 9.2, "Bader_charge_e": -1.56}, "with_the_guests": {"repeat's_area_A2": 139.7, "excess_volume_A3_per_A2": 0.47, "disturbed_atoms_per_nm2": 36.5, "thickness_of_their_layer_A": 6.9, "change_in_pairs_within_3.8_A_per_nm2": {"Mo–Mo": -13.6}, "shortest_distances_A": {"Mo–Mo": {"here": 2.51, "in_the_bulk": 2.73}}, "roomiest_hole's_distance_to_its_atoms_A": {"here": 2.2, "in_the_bulk": 1.76}}, "clean": {"repeat's_area_A2": 139.7, "excess_volume_A3_per_A2": 0.24, "disturbed_atoms_per_nm2": 31.5, "thickness_of_their_layer_A": 5.3, "change_in_pairs_within_3.8_A_per_nm2": {"Mo–Mo": -8.6}, "shortest_distances_A": {"Mo–Mo": {"here": 2.5, "in_the_bulk": 2.73}}, "roomiest_hole's_distance_to_its_atoms_A": {"here": 2.09, "in_the_bulk": 1.76}}}, "structure": {"repeat_in_the_plane_A": [[10.4499, 0.0, 0.0], [0.0, 13.3676, 0.0]], "lower_crystal": {"fills_the_heights_below_A": 0.0, "vectors_A": [[-5.225, 0.0, 0.0], [0.0, -13.3676, 0.0], [0.475, 5.1985, 0.2239]], "atoms_A": [["Mo", 7.6, 4.085, -0.112]]}, "atoms_between_A": [["Mo", 2.849, 9.279, 0.116], ["Mo", 8.08, 9.281, 0.118], ["Mo", 3.326, 1.115, 0.336], ["Mo", 8.553, 1.116, 0.339], ["Mo", 3.799, 6.317, 0.553], ["Mo", 9.027, 6.317, 0.559], ["Mo", 4.275, 11.506, 0.786], ["Mo", 9.503, 11.508, 0.792], ["Mo", 4.748, 3.349, 1.011], ["Mo", 9.973, 3.352, 1.013], ["Mo", 5.227, 8.538, 1.239], ["Mo", 0.002, 8.535, 1.24], ["Mo", 0.474, 0.374, 1.452], ["Mo", 5.701, 0.37, 1.454], ["Mo", 6.181, 5.572, 1.685], ["Mo", 0.957, 5.572, 1.686], ["Mo", 6.654, 10.768, 1.912], ["Mo", 1.425, 10.762, 1.914], ["Mo", 1.891, 2.597, 2.1], ["Mo", 7.118, 2.601, 2.101], ["Mo", 2.377, 7.789, 2.357], ["Mo", 7.601, 7.792, 2.364], ["Mo", 8.078, 12.997, 2.57], ["Mo", 2.848, 12.992, 2.571], ["Mo", 3.33, 4.839, 2.807], ["Mo", 8.562, 4.848, 2.811], ["Mo", 3.805, 10.027, 3.026], ["Mo", 9.033, 10.026, 3.039], ["Mo", 9.516, 1.86, 3.236], ["Mo", 4.288, 1.856, 3.236], ["Mo", 4.733, 7.049, 3.458], ["Mo", 9.982, 7.052, 3.482], ["Mo", 5.218, 12.248, 3.676], ["Mo", -0.006, 12.242, 3.688], ["Mo", 5.684, 4.106, 3.948], ["Mo", 0.459, 4.107, 3.952], ["Mo", 6.194, 9.306, 4.154], ["Mo", 0.961, 9.274, 4.158], ["Mo", 6.643, 1.12, 4.345], ["Mo", 1.42, 1.113, 4.346], ["Mo", 7.122, 6.282, 4.612], ["Mo", 1.898, 6.293, 4.618], ["Mo", 7.613, 11.514, 4.831], ["Mo", 2.372, 11.494, 4.84], ["Mo", 8.013, 3.324, 4.907], ["Mo", 2.78, 3.312, 4.908], ["Mo", 8.566, 8.512, 5.245], ["Mo", 3.333, 8.542, 5.253], ["Mo", 3.797, 0.37, 5.458], ["Mo", 9.028, 0.383, 5.458], ["Mo", 4.279, 5.494, 5.835], ["Mo", 9.51, 5.507, 5.869], ["Mo", 4.729, 10.762, 5.943], ["Mo", 9.918, 10.709, 6.009], ["Mo", 5.656, 7.786, 6.217], ["Mo", 5.181, 2.664, 6.232], ["Mo", 10.418, 2.664, 6.242], ["Mo", 0.502, 7.818, 6.358], ["Mo", 6.127, 13.026, 6.48], ["Mo", 0.912, 13.025, 6.491], ["C", 3.486, 3.789, 6.86], ["C", 8.711, 3.81, 6.861], ["Mo", 1.922, 9.977, 7.099], ["Mo", 1.606, 4.739, 7.107], ["Mo", 6.821, 4.779, 7.158], ["Mo", 7.226, 9.989, 7.218], ["Mo", 7.674, 1.992, 7.251], ["Mo", 2.473, 1.926, 7.262], ["Mo", 2.916, 7.196, 7.445], ["Mo", 8.072, 7.22, 7.461], ["Mo", 3.288, 12.388, 7.768], ["Mo", 8.506, 12.625, 7.807], ["C", 9.102, 10.616, 7.982], ["C", 6.314, 8.356, 8.16], ["C", 6.115, 3.1, 8.304], ["Mo", 4.331, 9.303, 8.308], ["C", 0.918, 3.074, 8.311], ["C", 6.847, 0.229, 8.503], ["C", 1.667, 0.145, 8.504], ["Mo", 0.26, 6.489, 8.526], ["Mo", 5.074, 1.196, 8.57], ["Mo", 10.341, 1.173, 8.57], ["Mo", 5.435, 6.527, 8.59], ["Mo", 0.447, 11.523, 8.657], ["Mo", 5.644, 11.637, 8.697], ["Mo", 4.266, 4.07, 8.787], ["Mo", 9.505, 4.072, 8.788], ["Mo", 9.644, 8.807, 8.943], ["Mo", 2.763, 6.352, 9.808], ["Mo", 7.826, 1.897, 9.812], ["Mo", 2.581, 1.894, 9.813], ["Mo", 8.033, 6.298, 9.841], ["Mo", 2.91, 10.864, 9.895], ["Mo", 8.136, 10.881, 9.905], ["Mo", 6.705, 8.677, 10.225], ["Mo", 1.517, 8.68, 10.235], ["Mo", 6.576, 4.156, 10.3], ["Mo", 1.35, 4.151, 10.303], ["Mo", 1.431, 13.057, 10.615], ["Mo", 6.676, 13.079, 10.621], ["Mo", 10.395, 6.405, 11.093], ["Mo", 5.168, 6.371, 11.131], ["Mo", 5.093, 1.96, 11.149], ["Mo", 10.325, 1.946, 11.155], ["Mo", 5.237, 10.788, 11.158], ["Mo", 0.025, 10.821, 11.221], ["Mo", 3.81, 8.584, 11.702], ["Mo", 3.735, 4.138, 11.713], ["Mo", 8.977, 4.143, 11.717], ["Mo", 9.027, 8.605, 11.724], ["Mo", 3.812, 13.088, 11.753], ["Mo", 9.035, 13.086, 11.775], ["Mo", 2.323, 6.387, 12.407], ["Mo", 7.554, 6.386, 12.41], ["Mo", 7.534, 1.955, 12.474], ["Mo", 2.307, 1.947, 12.475], ["Mo", 2.382, 10.823, 12.5], ["Mo", 7.591, 10.824, 12.503], ["Mo", 0.903, 4.16, 13.085], ["Mo", 0.951, 8.6, 13.086], ["Mo", 6.164, 8.595, 13.086], ["Mo", 6.131, 4.153, 13.091], ["Mo", 6.135, 13.068, 13.182], ["Mo", 0.919, 13.075, 13.189], ["Mo", 9.935, 6.377, 13.759], ["Mo", 4.706, 6.366, 13.767], ["Mo", 4.693, 1.943, 13.796], ["Mo", 9.921, 1.946, 13.802], ["Mo", 4.728, 10.829, 13.803], ["Mo", 9.954, 10.829, 13.818], ["Mo", 3.306, 8.594, 14.433], ["Mo", 8.511, 4.163, 14.438], ["Mo", 3.283, 4.16, 14.439], ["Mo", 8.532, 8.595, 14.447], ["Mo", 3.294, 13.073, 14.468], ["Mo", 8.518, 13.073, 14.469], ["Mo", 1.862, 6.376, 15.107], ["Mo", 7.088, 6.377, 15.109], ["Mo", 7.086, 1.937, 15.137], ["Mo", 1.86, 1.94, 15.14], ["Mo", 1.875, 10.833, 15.146], ["Mo", 7.097, 10.832, 15.148], ["Mo", 5.67, 8.603, 15.785], ["Mo", 0.439, 4.157, 15.792], ["Mo", 5.666, 4.152, 15.793], ["Mo", 0.45, 8.608, 15.794], ["Mo", 5.668, 13.07, 15.823], ["Mo", 0.449, 13.07, 15.828]], "upper_crystal": {"fills_the_heights_above_A": 16.139, "vectors_A": [[0.0, -4.4559, 0.0], [5.225, 0.0, 0.0], [-1.425, 2.2279, 0.6717]], "atoms_A": [["Mo", 10.89, 13.066, 15.803]]}}, "notes_on_the_results": {"doubts": ["Fewer than two of the independent searches ended on a form that r²SCAN puts within 0.03 J/m² of this one, so a lower one may well exist."]}, "run_times": ["search for the boundary's low forms, on the learned potentials NEP89, PET-MAD-XS and PET-MAD, 3 runs: 4,522 to 4,525 s each on 32 vCPUs (AMD EPYC, Intel Xeon).", "anneals by molecular dynamics, and relaxations with a learned potential, and not DFT (296 atoms): 404 s on one shared H100.", "r²SCAN relaxation of a form of the boundary, in our DFT code, 11 runs (296 atoms): 263 to 1,275 s each on 32 vCPUs (AMD EPYC, AMD EPYC 9755, Intel Xeon).", "r²SCAN single points of the grains' perfect crystals, in our DFT code, 2 runs (1 atoms): 9 to 13 s each on one H200.", "r²SCAN relaxation of the clean boundary, in our DFT code (280 atoms): 13 s on one H200.", "relaxations of the guest in the perfect crystal's holes, on the learned potential PET-MAD (145 atoms): 44 s on 32 vCPUs (AMD EPYC).", "r²SCAN relaxation of the guest in the perfect crystal, in our DFT code, 2 runs (144 to 145 atoms): 14 to 24 s each on one H200.", "r²SCAN single point of the perfect supercell, in our DFT code, 2 runs (144 atoms): 8 to 79 s each on one H200.", "r²SCAN single point of the guest in the perfect crystal, in our DFT code (145 atoms): 89 s on one H200.", "PBEsol relaxation of the bulk, in our DFT code (1 atoms): 7 s on 16 vCPUs (AMD EPYC).", "PBEsol single point of the guest in the perfect crystal, in our DFT code (145 atoms): 55 s on one H200.", "PBEsol single point of the perfect supercell, in our DFT code (144 atoms): 38 s on one H200.", "RPBE relaxation of the bulk, in our DFT code (1 atoms): 9 s on 16 vCPUs (AMD EPYC).", "RPBE single point of the guest in the perfect crystal, in our DFT code (145 atoms): 60 s on one H100.", "RPBE single point of the perfect supercell, in our DFT code (144 atoms): 38 s on one H200.", "r²SCAN single point of the bicrystal with its guests, in our DFT code (296 atoms): 181 s on one H100.", "PBEsol single point of the bicrystal with its guests, in our DFT code (296 atoms): 106 s on one H100.", "PBEsol single points of the grains' perfect crystals, in our DFT code (1 atoms): 11 s on one H200.", "RPBE single point of the bicrystal with its guests, in our DFT code (296 atoms): 103 s on one H100.", "RPBE single points of the grains' perfect crystals, in our DFT code (1 atoms): 14 s on one H200.", "r²SCAN single point of the bicrystal, in our DFT code (280 atoms): 155 s on one H200.", "PBEsol single point of the bicrystal, in our DFT code (280 atoms): 84 s on one H200.", "RPBE single point of the bicrystal, in our DFT code (280 atoms): 87 s on one H200.", "r²SCAN transmission in our DFT code (414 atoms): 770 s on one H100.", "PBEsol transmission in our DFT code (414 atoms): 699 s on one H100.", "LAK transmission in our DFT code (414 atoms): 910 s on one H100.", "r²SCAN transmission in our DFT code (406 atoms): 482 s on one H200.", "PBEsol transmission in our DFT code (406 atoms): 444 s on one H200.", "LAK transmission in our DFT code (406 atoms): 528 s on one H200.", "r²SCAN relaxation of the boundary with its guests taken out again, in our DFT code (280 atoms): 38 s on one H100."]}